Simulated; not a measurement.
{"formula": "MnCoSi", "space_group": "P-62m", "property": "magnetic moments under pressure", "method": {"name": "r²SCAN, from cells of slightly less and more volume with the shape and atoms relaxed, at 0 K", "program": "dft", "known_error": "In our tests of r²SCAN on three strongly magnetic metals, the net moment's fall with pressure was within 12% of the measured one in two of them, but three times too small in YFe₂, and in 29 crystals whose d ln m/d ln V was 1 or more, another meta-GGA found no magnetic order in half, and typically differed by a factor of two in the rest."}, "notes": ["Those differ slightly, which adds to the error of any difference between the runs, and can by itself fail a check.", "The remaining notes are on the crystal's structure and ground state.", "r²SCAN puts the magnetic metals Cr, Fe and Co too low in energy beside many of their compounds, so one that has been made can seem unstable, most of all where that element is among its competing phases.", "r²SCAN can give a metal moments that are too large, or that the real one lacks, and can choose the wrong order.", "r²SCAN's large moments on Mn made several metals' volumes over 5% too large in our tests."], "caution": "Some of these results are doubtful; see the notes after them.", "structure": {"cell": {"a": 6.189, "c": 3.255}, "sites": [["Mn", "3f", 0.4039, 0, 0], ["Co", "3g", 0.7458, 0, 0.5], ["Si", "1a", 0, 0, 0], ["Si", "2d", "1/3", "2/3", 0.5]], "relaxed_in": "r²SCAN", "starting_structure": "a calculated one from the Open Quantum Materials Database"}, "values": {"log_moment_slope_with_log_volume": null, "hydrostatic_bulk_modulus_GPa": null}, "ground_state": {"method": "r²SCAN", "program": "dft", "energy_above_hull_meV_per_atom": 24, "magnetic_order": "ferromagnetic"}, "notes_on_the_results": {"notes": ["Under pressure the energy jumps in a strained cell, as it does where the electrons end in another state, so the numbers that follow may be far off, and don't count as results. With 2% less and more volume (steps of 0.02 in ln V), and the shape and atoms relaxed, in the same magnetic order, the pressure changes by +7.06 and −0.60 GPa, which is a bulk modulus of 192 GPa. Each 1% of volume changes a by 1.36% and c by −1.72%. The integral of the spin density's size, which is 1.64 μB per atom, changes by −4.08% when squeezed and by +2.67% when stretched, so d ln m/d ln V is 1.69. The net moment changes by −0.182 and +0.127 μB per formula unit.", "Its elastic constants didn't settle whether the structure is mechanically stable, and these results are for it with its symmetry kept.", "The remaining notes are on the crystal's structure and ground state.", "The crystal lies 24 meV per atom above another structure of this formula, a measured one (COD 1009071) in space group Pnma."]}, "run_times": {"this_property": ["r²SCAN relaxation in a fixed cell, 3 runs (9 atoms, 960 k-points, spin-polarised): from 36 s (1 step) to 81 s (3 steps) on 16 vCPUs (AMD EPYC), summing to 3.2 min.", "r²SCAN relaxation in a fixed cell, 4 runs (9 atoms, 960 k-points, spin-polarised, 4 steps): 22 to 31 s each on 16 vCPUs (AMD EPYC), summing to 1.7 min.", "Together these used 79 vCPU-minutes."]}}